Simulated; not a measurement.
{"formula": "Rh2IrPt6", "space_group": "P-1", "property": "plasma frequency and Fermi velocity", "method": {"name": "r²SCAN", "program": "The DFT code and BoltzTraP2 26.3.1", "known_error": "In our tests on 28 metals, its plasma frequencies missed the measured ones by 13% in the median and were mostly too high, most of all in the magnets Fe and FeSn, at 1.7 and 2.6 times the measured."}, "notes": ["These are the figures of the magnetic order that is given, and can change much with that order.", "The remaining notes are on the crystal's structure and ground state.", "The magnetic orders were compared without spin–orbit coupling, which is strong on Rh, and can change which is lowest.", "r²SCAN can give a metal moments that are too large, or that the real one lacks, and can choose the wrong order."], "caution": "Some of these results are doubtful; see the notes after them.", "values": {"plasma_frequency_eV": null, "rms_fermi_velocity_1e5_m_per_s": null, "resistivity_times_mean_free_path_1e-16_ohm_m2": null, "spin_polarisation_of_current_percent": null}, "structure": {"cell": {"a": 4.787, "b": 4.783, "c": 6.172, "alpha": 75.05, "beta": 82.6, "gamma": 80.37}, "sites": [["Rh", "2i", 0.3323, 0.6668, 0.3335], ["Ir", "1a", 0, 0, 0], ["Pt", "2i", 0.1106, 0.5545, 0.7776], ["Pt", "2i", 0.221, 0.1133, 0.5588], ["Pt", "2i", 0.4454, 0.2187, 0.1109]], "relaxed_in": "r²SCAN", "starting_structure": "a calculated one from the Alexandria database"}, "ground_state": {"method": "r²SCAN", "program": "dft", "energy_above_hull_meV_per_atom": 34, "magnetic_order": "ferromagnetic"}, "notes_on_the_results": {"notes": ["The sums over the Fermi surface are at 300 K, without spin–orbit coupling. The plasma frequency is Drude's, unscreened. All electrons are taken to have one mean free path λ, which isn't calculated. Correlations that make electrons heavier are left out. The figures below failed a check, so they are only a guide, and aren't given as values.", "The plasma frequency is 6.26 eV at 6° from [1−11], 5.54 at 20° from b and 5.42 at 23° from [10−1], with a root mean square of 5.75. The root-mean-square velocity is 3.69 × 10⁵ m/s.", "The resistivity times λ is 5.35 × 10⁻¹⁶ Ω m² at 6° from [1−11], 6.69 at 20° from b and 6.94 at 17° from [10−1], with a harmonic mean of 6.25.", "The mean plasma frequency is 3.68 eV for the majority spin and 4.42 eV for the minority spin, which add in squares. In these sums the two spins have 0.72 and 0.66 states per eV and atom, with root-mean-square velocities of 3.28 and 4.10 × 10⁵ m/s. With one relaxation time, the current's spin polarisation is 18%, in favour of the minority spin.", "These figures aren't quite converged: between the two densest k-meshes that were used, the lowest, the middle and the highest plasma frequency differ by 0.23, 0.24 and 0.25 eV, and their root mean square by 4%.", "These figures fail our check of the slopes at some points, where the interpolated ones are about 7% too shallow."]}, "run_times": {"this_property": ["r²SCAN single point with band energies, 54 runs (9 atoms, 840 k-points, spin-polarised): from 37 s (bands at 470 k-points) to 2.6 min (bands at 469 k-points) on 16 vCPUs, summing to 56 min.", "BoltzTraP2, band interpolation and Boltzmann transport, 3 runs (9 atoms): from 9 s (22 bands, 302 irreducible k-points) to 46 s (23 bands, 2,129 irreducible k-points) on 4 vCPUs (AMD EPYC), summing to 71 s.", "BoltzTraP2, band interpolation and Boltzmann transport, 2 runs (9 atoms, 23 bands): 88 s (6,050 irreducible k-points) and 9.1 min (13,610 irreducible k-points) on 32 vCPUs (Intel Xeon).", "Together these used 21 vCPU-hours."]}}